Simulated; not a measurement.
{"formula": "LaBr3", "space_group": "Cmcm", "property": "electric field gradients and quadrupole couplings", "method": {"name": "r²SCAN+rVV10", "program": "dft", "known_error": "In our tests on 74 crystals, 83 quadrupole couplings of various elements lay typically 10% from the measured ones, and within 25% four times in five, though small ones can be far off."}, "notes": ["The gradients are for atoms at rest. Vzz is the tensor's principal value of largest size. A coupling is the size of eQVzz/h, for the isotope's tabulated quadrupole moment Q (Stone, IAEA, INDC(NDS)-0833, 2021). A site's number counts its element's sites in the structure's order.", "The remaining notes are on the crystal's structure and ground state.", "The gap of a halide in r²SCAN+rVV10 is typically 25 to 35% too narrow, by our tests."], "values": {"sites": {"La": {"Vzz_1e21_V_per_m2": -6.53, "asymmetry": 0.58, "isotope": "139La", "quadrupole_coupling_size_MHz": 32.5, "highest_NQR_line_MHz": 6.72}, "Br1": {"Vzz_1e21_V_per_m2": -13.8, "asymmetry": 0.14, "Vzz_axis": "along c", "isotope": "79Br", "quadrupole_coupling_size_MHz": 103, "highest_NQR_line_MHz": 51.7}, "Br2": {"Vzz_1e21_V_per_m2": -6.79, "asymmetry": 0.55, "Vzz_axis": "at 73° to its shortest bond (to La)", "isotope": "79Br", "quadrupole_coupling_size_MHz": 50.7, "highest_NQR_line_MHz": 26.6}}}, "structure": {"cell": {"a": 4.258, "b": 12.436, "c": 9.263}, "sites": [["La", "4c", 0, 0.2453, 0.25], ["Br", "4c", 0, 0.5781, 0.25], ["Br", "8f", 0, 0.143, 0.5636]], "relaxed_in": "r²SCAN+rVV10", "starting_structure": "a calculated one from the Alexandria database"}, "ground_state": {"method": "r²SCAN+rVV10", "program": "dft", "energy_above_hull_meV_per_atom": 15, "magnetic_order": "none"}, "notes_on_the_results": {"notes": ["By Löwdin's projections, Br1's p orbital along the axis of Vzz holds 1.88 electrons, and the two across it 1.75 each on average; Br2's p orbital along the axis of Vzz holds 1.83 electrons, and the two across it 1.76 each on average. These counts move charge from anions to cations, so they compare only between sites with like neighbours, and to about 0.03 electron. In our tests an imbalance of under 0.2 electron followed the gradient poorly.", "The remaining notes are on the crystal's structure and ground state.", "The crystal lies 15 meV per atom above another structure of this formula, a measured one (COD 1540318) in space group P6_3/m."]}, "run_times": {"this_property": ["r²SCAN+rVV10 single point with electric field gradients (8 atoms, 162 k-points): 14 s on 4 vCPUs (Intel Xeon).", "r²SCAN+rVV10 single point (8 atoms, 162 k-points): 17 s on 4 vCPUs (Intel Xeon).", "Together these used 2.1 vCPU-minutes."]}}